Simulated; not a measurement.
{"material": "amorphous Al₀.₆Ga₀.₄O₀.₉₁N₀.₃₉ on GaN", "family": "amorphous insulators on GaN and silicon carbide", "design": {"channel": "GaN", "host": "Al", "guest": "Ga", "share": 0.4, "nitrogen": 0.3}, "what": "one periodic stack of amorphous Al₀.₆Ga₀.₄O₀.₉₁N₀.₃₉ and GaN(0001), with two interfaces", "formula": "Al36Ga144H18N146O60", "method": "Quenched from the melt with the learned potential PET-MAD, and partly relaxed in r²SCAN with the channel's inner planes held. The barriers use this stack's line-up, HSE06 edges for the channel, and dielectric-dependent PBE0 edges for the vibrating glass. The channel is two mirrored halves, whose backs are capped with hydrogen and face each other across a gap.", "check_against_measurements": {"summary": "Barriers for holes were compared with 18 photoemission values from three groups, mostly of simple oxides on GaN. A change of insulator within one group's values was 0.63 eV off, against 1.03 eV for predicting no change, but among the metal oxides alone it was hardly better than predicting no change. Barriers for electrons failed the same check (1.6 eV off, no better than no change), and oxynitrides, the interface's own dipole and the other properties are unchecked.", "properties": {"barrier for holes": {"bar": "missed, with an error in a change of 0.63 eV, where 0.5 was allowed and predicting no change gives 1.03", "least_change_taken_as_resolved": "0.65 eV"}}, "failed": {"barrier for electrons": "an error in a change of 1.63 eV, against a bar of 0.50 and 1.60 for predicting no change"}}, "known_limit": "Against 12 measured cases on GaN and SiC, ten of this method's conduction edges were within about 0.8 eV, as often high as low. MgO's was about 3 eV too low, and that of an oxide of Al and Ti 1.5 eV too high. So a change in the barrier for electrons between insulators was no better than predicting none.", "caveats": ["By our own rule, a cell is partly crystallised if its cations' strongest Bragg peak is over half a perfect crystal's. Glassy ones have 0.15 to 0.4 of it, and some lie between.", "The hybrid's gaps of these glasses can miss those of real films by about 2 eV either way. Silica's is 9.9 eV against a measured 8.9 (Afanas'ev and Stesmans, 2000), and MgO's barriers on GaN are 2.3 eV for holes and 0.1 for electrons, against a measured 1.2 and 2.8 (Supardan and colleagues, 2019)."], "against_photoemission": "This very pair wasn't compared. In the check's Al₂O₃ on GaN, the insulator's conduction edge over the channel's valence edge is 0.13 eV above the median of 3 series of measurements (whose values span 0.8 eV), and the barrier for holes is within 0.1 eV of the median of 2 series of measurements (whose values span 0.8 eV). In the check's Al₀.₆₄Ti₀.₃₆O₁.₆₈ on GaN, the insulator's conduction edge over the channel's valence edge is 1.55 eV above one group's measured value, and the barrier for holes is 0.66 eV above one group's measured value. Nitrogen moves the valence edge, and this design may miss by another amount.", "quench_ps": 13.8, "partly_crystallised": false, "strongest_bragg_peak_of_the_cations": 0.17, "barriers_ev": {"electrons": 1.407, "holes": -0.201}, "r2scan_gap_at_one_k_point_ev": 1.105, "largest_force_left_ev_angstrom": 0.095, "structure_from_learned_potential": {"lattice_angstrom": [[9.567, 5.524, 0.0], [-9.567, 5.524, 0.0], [0.0, 0.0, 47.746]], "sites_fractional": [["Ga", 0.9993, 0.5055, 0.5855], ["Ga", 0.1706, 0.8419, 0.5876], ["Ga", 0.9999, 0.9998, 0.5841], ["Ga", 0.1691, 0.3376, 0.585], ["Ga", 0.3326, 0.6676, 0.586], ["Ga", 0.3296, 0.1686, 0.5919], ["Ga", 0.501, 0.5052, 0.5884], ["Ga", 0.6615, 0.8341, 0.5853], ["Ga", 0.4968, 0.0078, 0.5911], ["Ga", 0.6703, 0.3341, 0.5893], ["Ga", 0.8287, 0.6683, 0.5871], ["Ga", 0.8402, 0.1656, 0.5873], ["N", 0.1678, 0.672, 0.5735], ["N", 0.3358, 0.0081, 0.5748], ["N", 0.1679, 0.1697, 0.5736], ["N", 0.3355, 0.5029, 0.5734], ["N", 0.4956, 0.8403, 0.5751], ["N", 0.501, 0.3351, 0.5772], ["N", 0.6635, 0.6683, 0.5733], ["N", 0.8313, 0.9976, 0.5726], ["N", 0.67, 0.1664, 0.5764], ["N", 0.8296, 0.5007, 0.5738], ["N", 0.9995, 0.8319, 0.5734], ["N", 0.0002, 0.3371, 0.5743], ["Ga", 0.167, 0.6679, 0.5329], ["Ga", 0.3341, 0.0016, 0.5339], ["Ga", 0.1682, 0.167, 0.5329], ["Ga", 0.3344, 0.5007, 0.5326], ["Ga", 0.4991, 0.8352, 0.5335], ["Ga", 0.4997, 0.333, 0.5347], ["Ga", 0.6663, 0.6664, 0.5328], ["Ga", 0.833, 0.9996, 0.5322], ["Ga", 0.6665, 0.1662, 0.5342], ["Ga", 0.832, 0.4997, 0.5331], ["Ga", 0.0001, 0.8323, 0.5328], ["Ga", 0.9997, 0.3336, 0.5329], ["N", 0.0, 0.5, 0.5198], ["N", 0.1667, 0.8333, 0.5198], ["N", 0.0, 0.0, 0.5198], ["N", 0.1667, 0.3333, 0.5198], ["N", 0.3333, 0.6667, 0.5198], ["N", 0.3333, 0.1667, 0.5198], ["N", 0.5, 0.5, 0.5198], ["N", 0.6667, 0.8333, 0.5198], ["N", 0.5, 0.0, 0.5198], ["N", 0.6667, 0.3333, 0.5198], ["N", 0.8333, 0.6667, 0.5198], ["N", 0.8333, 0.1667, 0.5198], ["Ga", 0.0, 0.5, 0.4788], ["Ga", 0.1667, 0.8333, 0.4788], ["Ga", 0.0, 0.0, 0.4788], ["Ga", 0.1667, 0.3333, 0.4788], ["Ga", 0.3333, 0.6667, 0.4788], ["Ga", 0.3333, 0.1667, 0.4788], ["Ga", 0.5, 0.5, 0.4788], ["Ga", 0.6667, 0.8333, 0.4788], ["Ga", 0.5, 0.0, 0.4788], ["Ga", 0.6667, 0.3333, 0.4788], ["Ga", 0.8333, 0.6667, 0.4788], ["Ga", 0.8333, 0.1667, 0.4788], ["N", 0.1667, 0.6667, 0.4654], ["N", 0.3333, 1.0, 0.4654], ["N", 0.1667, 0.1667, 0.4654], ["N", 0.3333, 0.5, 0.4654], ["N", 0.5, 0.8333, 0.4654], ["N", 0.5, 0.3333, 0.4654], ["N", 0.6667, 0.6667, 0.4654], ["N", 0.8333, 1.0, 0.4654], ["N", 0.6667, 0.1667, 0.4654], ["N", 0.8333, 0.5, 0.4654], ["N", 0.0, 0.8333, 0.4654], ["N", 1.0, 0.3333, 0.4654], ["Ga", 0.1667, 0.6667, 0.4245], ["Ga", 0.3333, 1.0, 0.4245], ["Ga", 0.1667, 0.1667, 0.4245], ["Ga", 0.3333, 0.5, 0.4245], ["Ga", 0.5, 0.8333, 0.4245], ["Ga", 0.5, 0.3333, 0.4245], ["Ga", 0.6667, 0.6667, 0.4245], ["Ga", 0.8333, 1.0, 0.4245], ["Ga", 0.6667, 0.1667, 0.4245], ["Ga", 0.8333, 0.5, 0.4245], ["Ga", 0.0, 0.8333, 0.4245], ["Ga", 1.0, 0.3333, 0.4245], ["N", 0.0, 0.5, 0.411], ["N", 0.1667, 0.8333, 0.411], ["N", 0.0, 0.0, 0.411], ["N", 0.1667, 0.3333, 0.411], ["N", 0.3333, 0.6667, 0.411], ["N", 0.3333, 0.1667, 0.411], ["N", 0.5, 0.5, 0.411], ["N", 0.6667, 0.8333, 0.411], ["N", 0.5, 0.0, 0.411], ["N", 0.6667, 0.3333, 0.411], ["N", 0.8333, 0.6667, 0.411], ["N", 0.8333, 0.1667, 0.411], ["Ga", 0.0, 0.5, 0.3701], ["Ga", 0.1667, 0.8333, 0.3701], ["Ga", 0.0, 0.0, 0.3701], ["Ga", 0.1667, 0.3333, 0.3701], ["Ga", 0.3333, 0.6667, 0.3701], ["Ga", 0.3333, 0.1667, 0.3701], ["Ga", 0.5, 0.5, 0.3701], ["Ga", 0.6667, 0.8333, 0.3701], ["Ga", 0.5, 0.0, 0.3701], ["Ga", 0.6667, 0.3333, 0.3701], ["Ga", 0.8333, 0.6667, 0.3701], ["Ga", 0.8333, 0.1667, 0.3701], ["N", 0.1667, 0.6667, 0.3567], ["N", 0.3333, 1.0, 0.3567], ["N", 0.1667, 0.1667, 0.3567], ["N", 0.3333, 0.5, 0.3567], ["N", 0.5, 0.8333, 0.3567], ["N", 0.5, 0.3333, 0.3567], ["N", 0.6667, 0.6667, 0.3567], ["N", 0.8333, 1.0, 0.3567], ["N", 0.6667, 0.1667, 0.3567], ["N", 0.8333, 0.5, 0.3567], ["N", 0.0, 0.8333, 0.3567], ["N", 1.0, 0.3333, 0.3567], ["H", 0.3333, 1.0, 0.3353], ["H", 0.1667, 0.1667, 0.3353], ["H", 0.3333, 0.5, 0.3353], ["H", 0.5, 0.8333, 0.3353], ["H", 0.6667, 0.6667, 0.3353], ["H", 0.6667, 0.1667, 0.3353], ["H", 0.8333, 0.5, 0.3353], ["H", 0.0, 0.8333, 0.3353], ["H", 1.0, 0.3333, 0.3353], ["Ga", 0.0014, 0.4982, 0.0013], ["Ga", 0.1677, 0.834, 0.0024], ["Ga", 0.0005, 0.0018, 0.9968], ["Ga", 0.1738, 0.3427, 0.9947], ["Ga", 0.3342, 0.6655, 0.0025], ["Ga", 0.3322, 0.1613, 0.0016], ["Ga", 0.4998, 0.4931, 0.0023], ["Ga", 0.6676, 0.8236, 0.9989], ["Ga", 0.504, 0.9992, 0.0028], ["Ga", 0.6692, 0.3369, 0.0002], ["Ga", 0.8419, 0.6657, 0.0004], ["Ga", 0.8365, 0.1699, 0.0015], ["N", 0.1653, 0.6665, 0.0147], ["N", 0.3351, 0.9975, 0.0148], ["N", 0.1659, 0.1692, 0.0105], ["N", 0.336, 0.4986, 0.0137], ["N", 0.5061, 0.832, 0.0133], ["N", 0.4987, 0.3272, 0.0145], ["N", 0.6703, 0.6604, 0.0136], ["N", 0.8319, 0.9971, 0.0114], ["N", 0.6692, 0.169, 0.0141], ["N", 0.836, 0.4989, 0.0141], ["N", 0.0027, 0.8391, 0.0132], ["N", 0.0058, 0.3336, 0.0133], ["Ga", 0.166, 0.6664, 0.0552], ["Ga", 0.3335, 0.9999, 0.0554], ["Ga", 0.1656, 0.1676, 0.053], ["Ga", 0.3325, 0.4984, 0.0545], ["Ga", 0.5015, 0.833, 0.0547], ["Ga", 0.5002, 0.3324, 0.055], ["Ga", 0.6673, 0.666, 0.0545], ["Ga", 0.8333, 0.9992, 0.0536], ["Ga", 0.6676, 0.1678, 0.0548], ["Ga", 0.8337, 0.4999, 0.0548], ["Ga", 0.0001, 0.8347, 0.0544], ["Ga", 0.0019, 0.3337, 0.0542], ["N", 0.0, 0.5, 0.0678], ["N", 0.1667, 0.8333, 0.0678], ["N", 0.0, 0.0, 0.0678], ["N", 0.1667, 0.3333, 0.0678], ["N", 0.3333, 0.6667, 0.0678], ["N", 0.3333, 0.1667, 0.0678], ["N", 0.5, 0.5, 0.0678], ["N", 0.6667, 0.8333, 0.0678], ["N", 0.5, 0.0, 0.0678], ["N", 0.6667, 0.3333, 0.0678], ["N", 0.8333, 0.6667, 0.0678], ["N", 0.8333, 0.1667, 0.0678], ["Ga", 0.0, 0.5, 0.1088], ["Ga", 0.1667, 0.8333, 0.1088], ["Ga", 0.0, 0.0, 0.1088], ["Ga", 0.1667, 0.3333, 0.1088], ["Ga", 0.3333, 0.6667, 0.1088], ["Ga", 0.3333, 0.1667, 0.1088], ["Ga", 0.5, 0.5, 0.1088], ["Ga", 0.6667, 0.8333, 0.1088], ["Ga", 0.5, 0.0, 0.1088], ["Ga", 0.6667, 0.3333, 0.1088], ["Ga", 0.8333, 0.6667, 0.1088], ["Ga", 0.8333, 0.1667, 0.1088], ["N", 0.1667, 0.6667, 0.1222], ["N", 0.3333, 1.0, 0.1222], ["N", 0.1667, 0.1667, 0.1222], ["N", 0.3333, 0.5, 0.1222], ["N", 0.5, 0.8333, 0.1222], ["N", 0.5, 0.3333, 0.1222], ["N", 0.6667, 0.6667, 0.1222], ["N", 0.8333, 1.0, 0.1222], ["N", 0.6667, 0.1667, 0.1222], ["N", 0.8333, 0.5, 0.1222], ["N", 0.0, 0.8333, 0.1222], ["N", 1.0, 0.3333, 0.1222], ["Ga", 0.1667, 0.6667, 0.1632], ["Ga", 0.3333, 1.0, 0.1632], ["Ga", 0.1667, 0.1667, 0.1632], ["Ga", 0.3333, 0.5, 0.1632], ["Ga", 0.5, 0.8333, 0.1632], ["Ga", 0.5, 0.3333, 0.1632], ["Ga", 0.6667, 0.6667, 0.1632], ["Ga", 0.8333, 1.0, 0.1632], ["Ga", 0.6667, 0.1667, 0.1632], ["Ga", 0.8333, 0.5, 0.1632], ["Ga", 0.0, 0.8333, 0.1632], ["Ga", 1.0, 0.3333, 0.1632], ["N", 0.0, 0.5, 0.1766], ["N", 0.1667, 0.8333, 0.1766], ["N", 0.0, 0.0, 0.1766], ["N", 0.1667, 0.3333, 0.1766], ["N", 0.3333, 0.6667, 0.1766], ["N", 0.3333, 0.1667, 0.1766], ["N", 0.5, 0.5, 0.1766], ["N", 0.6667, 0.8333, 0.1766], ["N", 0.5, 0.0, 0.1766], ["N", 0.6667, 0.3333, 0.1766], ["N", 0.8333, 0.6667, 0.1766], ["N", 0.8333, 0.1667, 0.1766], ["Ga", 0.0, 0.5, 0.2176], ["Ga", 0.1667, 0.8333, 0.2176], ["Ga", 0.0, 0.0, 0.2176], ["Ga", 0.1667, 0.3333, 0.2176], ["Ga", 0.3333, 0.6667, 0.2176], ["Ga", 0.3333, 0.1667, 0.2176], ["Ga", 0.5, 0.5, 0.2176], ["Ga", 0.6667, 0.8333, 0.2176], ["Ga", 0.5, 0.0, 0.2176], ["Ga", 0.6667, 0.3333, 0.2176], ["Ga", 0.8333, 0.6667, 0.2176], ["Ga", 0.8333, 0.1667, 0.2176], ["N", 0.1667, 0.6667, 0.231], ["N", 0.3333, 1.0, 0.231], ["N", 0.1667, 0.1667, 0.231], ["N", 0.3333, 0.5, 0.231], ["N", 0.5, 0.8333, 0.231], ["N", 0.5, 0.3333, 0.231], ["N", 0.6667, 0.6667, 0.231], ["N", 0.8333, 1.0, 0.231], ["N", 0.6667, 0.1667, 0.231], ["N", 0.8333, 0.5, 0.231], ["N", 0.0, 0.8333, 0.231], ["N", 1.0, 0.3333, 0.231], ["H", 0.3333, 1.0, 0.2523], ["H", 0.1667, 0.1667, 0.2523], ["H", 0.3333, 0.5, 0.2523], ["H", 0.5, 0.8333, 0.2523], ["H", 0.6667, 0.6667, 0.2523], ["H", 0.6667, 0.1667, 0.2523], ["H", 0.8333, 0.5, 0.2523], ["H", 0.0, 0.8333, 0.2523], ["H", 1.0, 0.3333, 0.2523], ["Ga", 0.1914, 0.2739, 0.6993], ["O", 0.2592, 0.8596, 0.8643], ["O", 0.1341, 0.122, 0.8984], ["N", 0.8221, 0.6727, 0.6272], ["N", 0.7026, 0.4477, 0.8487], ["Ga", 0.9806, 0.0693, 0.9229], ["Ga", 0.0472, 0.7181, 0.6894], ["O", 0.3499, 0.503, 0.7743], ["N", 0.0392, 0.5823, 0.8526], ["N", 0.4819, 0.1567, 0.7432], ["O", 0.4917, 0.0481, 0.6303], ["Al", 0.7369, 0.5788, 0.696], ["N", 0.3111, 0.2279, 0.7865], ["Al", 0.2788, 0.3047, 0.8203], ["O", 0.8837, 0.6772, 0.9622], ["O", 0.0174, 0.855, 0.6729], ["Al", 0.3456, 0.9896, 0.9487], ["N", 0.0318, 0.1501, 0.6759], ["O", 0.5435, 0.7004, 0.7251], ["Al", 0.8366, 0.1049, 0.846], ["O", 0.8362, 0.206, 0.9627], ["N", 0.0485, 0.511, 0.7216], ["N", 0.0984, 0.2581, 0.7391], ["Al", 0.8367, 0.7943, 0.9437], ["Al", 0.6322, 0.0496, 0.7983], ["N", 0.6055, 0.4711, 0.7781], ["Ga", 0.9729, 0.0605, 0.7416], ["O", 0.3099, 0.1611, 0.63], ["O", 0.4453, 0.5885, 0.9192], ["O", 0.6399, 0.1336, 0.9116], ["O", 0.6294, 0.0067, 0.7638], ["O", 0.9687, 0.9725, 0.9574], ["Ga", 0.6387, 0.1331, 0.7392], ["Ga", 0.0795, 0.0316, 0.8618], ["O", 0.2936, 0.635, 0.6247], ["Al", 0.9975, 0.3531, 0.7434], ["Ga", 0.5668, 0.8156, 0.8401], ["Al", 0.4898, 0.1366, 0.8972], ["Ga", 0.7937, 0.5022, 0.9363], ["O", 0.2751, 0.6424, 0.8188], ["Ga", 0.8746, 0.1796, 0.6894], ["Al", 0.8439, 0.5183, 0.6403], ["Al", 0.6247, 0.1853, 0.6517], ["O", 0.4913, 0.1328, 0.8599], ["O", 0.4735, 0.2672, 0.9127], ["N", 0.8203, 0.2379, 0.7238], ["O", 0.7121, 0.0914, 0.6651], ["O", 0.1709, 0.6679, 0.6724], ["Al", 0.091, 0.6428, 0.7497], ["Al", 0.0757, 0.7583, 0.857], ["N", 0.9656, 0.8345, 0.8647], ["Ga", 0.6652, 0.1781, 0.9491], ["O", 0.2693, 0.9305, 0.8112], ["Ga", 0.8535, 0.4152, 0.7043], ["Al", 0.1629, 0.6754, 0.95], ["Al", 0.3203, 0.801, 0.8006], ["N", 0.8735, 0.563, 0.6774], ["O", 0.7158, 0.3426, 0.6285], ["N", 0.277, 0.4742, 0.6813], ["Al", 0.6229, 0.5518, 0.8412], ["Ga", 0.7514, 0.5486, 0.7529], ["O", 0.7988, 0.8733, 0.6632], ["N", 0.8594, 0.4341, 0.9079], ["O", 0.2187, 0.1286, 0.8349], ["O", 0.0423, 0.452, 0.7741], ["Al", 0.6719, 0.6953, 0.644], ["N", 0.1617, 0.3651, 0.9556], ["Ga", 0.805, 0.8859, 0.8], ["Ga", 0.1651, 0.5136, 0.8471], ["O", 0.1955, 0.8416, 0.9626], ["Ga", 0.2724, 0.5356, 0.9352], ["Al", 0.216, 0.9724, 0.7231], ["Al", 0.1943, 0.0352, 0.7982], ["Al", 0.984, 0.8377, 0.7689], ["Al", 0.3218, 0.7988, 0.8934], ["O", 0.4886, 0.4598, 0.9628], ["O", 0.3118, 0.6696, 0.9652], ["O", 0.8289, 0.9807, 0.7123], ["Al", 0.6519, 0.2672, 0.8404], ["O", 0.1675, 0.3793, 0.8172], ["O", 0.2976, 0.0132, 0.6886], ["N", 0.7023, 0.4364, 0.721], ["N", 0.8461, 0.8902, 0.7616], ["O", 0.1771, 0.3315, 0.6243], ["N", 0.7885, 0.235, 0.8561], ["Al", 0.7211, 0.8134, 0.7303], ["O", 0.1307, 0.785, 0.7233], ["O", 0.8413, 0.886, 0.9119], ["O", 0.9618, 0.3641, 0.6749], ["O", 0.6455, 0.8304, 0.6241], ["N", 0.1677, 0.8423, 0.6282], ["O", 0.3668, 0.967, 0.9125], ["N", 0.6387, 0.7178, 0.8148], ["Al", 0.1676, 0.6789, 0.6362], ["Al", 0.5756, 0.6102, 0.9416], ["Al", 0.2063, 0.5155, 0.7903], ["O", 0.7186, 0.6186, 0.9243], ["O", 0.7996, 0.7115, 0.7214], ["O", 0.4988, 0.548, 0.6266], ["Al", 0.9506, 0.9594, 0.6879], ["O", 0.0055, 0.1524, 0.8565], ["O", 0.3489, 0.1448, 0.9623], ["Ga", 0.4518, 0.5458, 0.7034], ["O", 0.0016, 0.5426, 0.6239], ["Ga", 0.8158, 0.2501, 0.8951], ["N", 0.9634, 0.2307, 0.9123], ["O", 0.0013, 0.9147, 0.8037], ["Al", 0.1253, 0.5042, 0.688], ["O", 0.2436, 0.7089, 0.7704], ["O", 0.5073, 0.0179, 0.9637], ["O", 0.9423, 0.6604, 0.7647], ["O", 0.443, 0.7594, 0.8738], ["O", 0.7409, 0.9259, 0.8599], ["O", 0.0181, 0.9987, 0.6232], ["Ga", 0.8624, 0.4813, 0.8688], ["O", 0.6033, 0.1978, 0.8051], ["O", 0.8803, 0.1302, 0.624], ["N", 0.4913, 0.9138, 0.8207], ["Ga", 0.5136, 0.2815, 0.7126], ["Ga", 0.2878, 0.3239, 0.7551], ["Al", 0.0508, 0.1649, 0.6378], ["N", 0.2554, 0.4549, 0.8738], ["Al", 0.5116, 0.5532, 0.7929], ["O", 0.6075, 0.5919, 0.6765], ["Al", 0.7923, 0.8125, 0.8775], ["O", 0.6148, 0.649, 0.8713], ["O", 0.6741, 0.7685, 0.9611], ["N", 0.3768, 0.3492, 0.7177], ["O", 0.7887, 0.0479, 0.8106], ["N", 0.2138, 0.6542, 0.9157], ["Al", 0.4828, 0.3067, 0.9475], ["Al", 0.9918, 0.3424, 0.9447], ["Ga", 0.5044, 0.2687, 0.7768], ["Al", 0.4334, 0.597, 0.8827], ["Ga", 0.3222, 0.4936, 0.6423], ["Al", 0.7516, 0.9818, 0.6443], ["O", 0.0784, 0.0128, 0.7169], ["O", 0.0107, 0.5103, 0.9614], ["O", 0.5741, 0.2471, 0.6792], ["O", 0.1631, 0.9597, 0.762], ["Al", 0.9949, 0.8368, 0.6366], ["N", 0.66, 0.3415, 0.96], ["Ga", 0.3077, 0.0174, 0.6499], ["Al", 0.3877, 0.9805, 0.8402], ["Ga", 0.1181, 0.2809, 0.886], ["O", 0.4502, 0.4536, 0.8266]]}, "structure_after_r2scan": {"lattice_angstrom": [[9.567, 5.524, 0.0], [-9.567, 5.524, 0.0], [0.0, 0.0, 47.746]], "sites_fractional": [["Ga", 0.9986, 0.5046, 0.5859], ["Ga", 0.1718, 0.8408, 0.5874], ["Ga", 0.0001, 0.9999, 0.584], ["Ga", 0.1689, 0.3365, 0.5856], ["Ga", 0.3324, 0.6664, 0.5863], ["Ga", 0.3297, 0.1678, 0.5917], ["Ga", 0.5004, 0.5048, 0.5887], ["Ga", 0.6612, 0.8338, 0.5856], ["Ga", 0.4975, 0.0086, 0.5916], ["Ga", 0.6701, 0.3336, 0.5898], ["Ga", 0.8284, 0.6677, 0.5872], ["Ga", 0.8399, 0.1647, 0.5876], ["N", 0.1675, 0.6704, 0.5734], ["N", 0.3369, 0.0079, 0.5747], ["N", 0.1683, 0.1695, 0.5735], ["N", 0.335, 0.5019, 0.5734], ["N", 0.495, 0.8399, 0.5752], ["N", 0.5014, 0.3351, 0.5772], ["N", 0.6631, 0.668, 0.5733], ["N", 0.8311, 0.9971, 0.5725], ["N", 0.6703, 0.1665, 0.5764], ["N", 0.8293, 0.5, 0.5739], ["N", 0.0001, 0.8317, 0.5734], ["N", 0.0002, 0.3366, 0.5744], ["Ga", 0.1669, 0.6677, 0.533], ["Ga", 0.3345, 0.0017, 0.5341], ["Ga", 0.1684, 0.1673, 0.5331], ["Ga", 0.3342, 0.5004, 0.5329], ["Ga", 0.4988, 0.8353, 0.5338], ["Ga", 0.4999, 0.3332, 0.5349], ["Ga", 0.6661, 0.6664, 0.533], ["Ga", 0.8329, 0.9995, 0.5324], ["Ga", 0.6665, 0.1661, 0.5344], ["Ga", 0.832, 0.4997, 0.5333], ["Ga", 0.0001, 0.8323, 0.5329], ["Ga", 0.9998, 0.3336, 0.5332], ["N", 0.0, 0.5, 0.5198], ["N", 0.1667, 0.8333, 0.5198], ["N", 0.0, 0.0, 0.5198], ["N", 0.1667, 0.3333, 0.5198], ["N", 0.3333, 0.6667, 0.5198], ["N", 0.3333, 0.1667, 0.5198], ["N", 0.5, 0.5, 0.5198], ["N", 0.6667, 0.8333, 0.5198], ["N", 0.5, 0.0, 0.5198], ["N", 0.6667, 0.3333, 0.5198], ["N", 0.8333, 0.6667, 0.5198], ["N", 0.8333, 0.1667, 0.5198], ["Ga", 0.0, 0.5, 0.4788], ["Ga", 0.1667, 0.8333, 0.4788], ["Ga", 0.0, 0.0, 0.4788], ["Ga", 0.1667, 0.3333, 0.4788], ["Ga", 0.3333, 0.6667, 0.4788], ["Ga", 0.3333, 0.1667, 0.4788], ["Ga", 0.5, 0.5, 0.4788], ["Ga", 0.6667, 0.8333, 0.4788], ["Ga", 0.5, 0.0, 0.4788], ["Ga", 0.6667, 0.3333, 0.4788], ["Ga", 0.8333, 0.6667, 0.4788], ["Ga", 0.8333, 0.1667, 0.4788], ["N", 0.1667, 0.6667, 0.4654], ["N", 0.3333, 1.0, 0.4654], ["N", 0.1667, 0.1667, 0.4654], ["N", 0.3333, 0.5, 0.4654], ["N", 0.5, 0.8333, 0.4654], ["N", 0.5, 0.3333, 0.4654], ["N", 0.6667, 0.6667, 0.4654], ["N", 0.8333, 1.0, 0.4654], ["N", 0.6667, 0.1667, 0.4654], ["N", 0.8333, 0.5, 0.4654], ["N", 0.0, 0.8333, 0.4654], ["N", 1.0, 0.3333, 0.4654], ["Ga", 0.1667, 0.6667, 0.4245], ["Ga", 0.3333, 1.0, 0.4245], ["Ga", 0.1667, 0.1667, 0.4245], ["Ga", 0.3333, 0.5, 0.4245], ["Ga", 0.5, 0.8333, 0.4245], ["Ga", 0.5, 0.3333, 0.4245], ["Ga", 0.6667, 0.6667, 0.4245], ["Ga", 0.8333, 1.0, 0.4245], ["Ga", 0.6667, 0.1667, 0.4245], ["Ga", 0.8333, 0.5, 0.4245], ["Ga", 0.0, 0.8333, 0.4245], ["Ga", 1.0, 0.3333, 0.4245], ["N", 0.0, 0.5, 0.411], ["N", 0.1667, 0.8333, 0.411], ["N", 0.0, 0.0, 0.411], ["N", 0.1667, 0.3333, 0.411], ["N", 0.3333, 0.6667, 0.411], ["N", 0.3333, 0.1667, 0.411], ["N", 0.5, 0.5, 0.411], ["N", 0.6667, 0.8333, 0.411], ["N", 0.5, 0.0, 0.411], ["N", 0.6667, 0.3333, 0.411], ["N", 0.8333, 0.6667, 0.411], ["N", 0.8333, 0.1667, 0.411], ["Ga", 0.0, 0.5, 0.3701], ["Ga", 0.1667, 0.8333, 0.3701], ["Ga", 0.0, 0.0, 0.3701], ["Ga", 0.1667, 0.3333, 0.3701], ["Ga", 0.3333, 0.6667, 0.3701], ["Ga", 0.3333, 0.1667, 0.3701], ["Ga", 0.5, 0.5, 0.3701], ["Ga", 0.6667, 0.8333, 0.3701], ["Ga", 0.5, 0.0, 0.3701], ["Ga", 0.6667, 0.3333, 0.3701], ["Ga", 0.8333, 0.6667, 0.3701], ["Ga", 0.8333, 0.1667, 0.3701], ["N", 0.1667, 0.6667, 0.3567], ["N", 0.3333, 1.0, 0.3567], ["N", 0.1667, 0.1667, 0.3567], ["N", 0.3333, 0.5, 0.3567], ["N", 0.5, 0.8333, 0.3567], ["N", 0.5, 0.3333, 0.3567], ["N", 0.6667, 0.6667, 0.3567], ["N", 0.8333, 1.0, 0.3567], ["N", 0.6667, 0.1667, 0.3567], ["N", 0.8333, 0.5, 0.3567], ["N", 0.0, 0.8333, 0.3567], ["N", 1.0, 0.3333, 0.3567], ["H", 0.3333, 1.0, 0.3353], ["H", 0.1667, 0.1667, 0.3353], ["H", 0.3333, 0.5, 0.3353], ["H", 0.5, 0.8333, 0.3353], ["H", 0.6667, 0.6667, 0.3353], ["H", 0.6667, 0.1667, 0.3353], ["H", 0.8333, 0.5, 0.3353], ["H", 0.0, 0.8333, 0.3353], ["H", 1.0, 0.3333, 0.3353], ["Ga", 1.0, 0.498, 0.001], ["Ga", 0.1665, 0.8332, 0.0023], ["Ga", 0.9992, 0.0, 0.9968], ["Ga", 0.1688, 0.3434, 0.9929], ["Ga", 0.3332, 0.6648, 0.002], ["Ga", 0.3302, 0.1607, 0.0012], ["Ga", 0.4976, 0.4915, 0.002], ["Ga", 0.6667, 0.8223, 0.9985], ["Ga", 0.5025, 0.9983, 0.0024], ["Ga", 0.6669, 0.3346, 0.0002], ["Ga", 0.8405, 0.6643, 0.0008], ["Ga", 0.8359, 0.1704, 0.0004], ["N", 0.1649, 0.6662, 0.0147], ["N", 0.334, 0.9973, 0.0147], ["N", 0.1644, 0.1693, 0.0102], ["N", 0.3336, 0.4971, 0.0132], ["N", 0.5055, 0.8313, 0.0131], ["N", 0.497, 0.3263, 0.0145], ["N", 0.6686, 0.6591, 0.0137], ["N", 0.8308, 0.9969, 0.0112], ["N", 0.6682, 0.1674, 0.014], ["N", 0.834, 0.4971, 0.0143], ["N", 0.0019, 0.8381, 0.0135], ["N", 0.0038, 0.3333, 0.0132], ["Ga", 0.1659, 0.6664, 0.055], ["Ga", 0.3334, 1.0, 0.0552], ["Ga", 0.1653, 0.1679, 0.0526], ["Ga", 0.332, 0.498, 0.054], ["Ga", 0.5014, 0.8329, 0.0543], ["Ga", 0.4998, 0.3323, 0.0549], ["Ga", 0.6669, 0.6657, 0.0544], ["Ga", 0.833, 0.9994, 0.0533], ["Ga", 0.6676, 0.1676, 0.0546], ["Ga", 0.8335, 0.4996, 0.0547], ["Ga", 0.0002, 0.8348, 0.0543], ["Ga", 0.0017, 0.3336, 0.0538], ["N", 0.0, 0.5, 0.0678], ["N", 0.1667, 0.8333, 0.0678], ["N", 0.0, 0.0, 0.0678], ["N", 0.1667, 0.3333, 0.0678], ["N", 0.3333, 0.6667, 0.0678], ["N", 0.3333, 0.1667, 0.0678], ["N", 0.5, 0.5, 0.0678], ["N", 0.6667, 0.8333, 0.0678], ["N", 0.5, 0.0, 0.0678], ["N", 0.6667, 0.3333, 0.0678], ["N", 0.8333, 0.6667, 0.0678], ["N", 0.8333, 0.1667, 0.0678], ["Ga", 0.0, 0.5, 0.1088], ["Ga", 0.1667, 0.8333, 0.1088], ["Ga", 0.0, 0.0, 0.1088], ["Ga", 0.1667, 0.3333, 0.1088], ["Ga", 0.3333, 0.6667, 0.1088], ["Ga", 0.3333, 0.1667, 0.1088], ["Ga", 0.5, 0.5, 0.1088], ["Ga", 0.6667, 0.8333, 0.1088], ["Ga", 0.5, 0.0, 0.1088], ["Ga", 0.6667, 0.3333, 0.1088], ["Ga", 0.8333, 0.6667, 0.1088], ["Ga", 0.8333, 0.1667, 0.1088], ["N", 0.1667, 0.6667, 0.1222], ["N", 0.3333, 1.0, 0.1222], ["N", 0.1667, 0.1667, 0.1222], ["N", 0.3333, 0.5, 0.1222], ["N", 0.5, 0.8333, 0.1222], ["N", 0.5, 0.3333, 0.1222], ["N", 0.6667, 0.6667, 0.1222], ["N", 0.8333, 1.0, 0.1222], ["N", 0.6667, 0.1667, 0.1222], ["N", 0.8333, 0.5, 0.1222], ["N", 0.0, 0.8333, 0.1222], ["N", 1.0, 0.3333, 0.1222], ["Ga", 0.1667, 0.6667, 0.1632], ["Ga", 0.3333, 1.0, 0.1632], ["Ga", 0.1667, 0.1667, 0.1632], ["Ga", 0.3333, 0.5, 0.1632], ["Ga", 0.5, 0.8333, 0.1632], ["Ga", 0.5, 0.3333, 0.1632], ["Ga", 0.6667, 0.6667, 0.1632], ["Ga", 0.8333, 1.0, 0.1632], ["Ga", 0.6667, 0.1667, 0.1632], ["Ga", 0.8333, 0.5, 0.1632], ["Ga", 0.0, 0.8333, 0.1632], ["Ga", 1.0, 0.3333, 0.1632], ["N", 0.0, 0.5, 0.1766], ["N", 0.1667, 0.8333, 0.1766], ["N", 0.0, 0.0, 0.1766], ["N", 0.1667, 0.3333, 0.1766], ["N", 0.3333, 0.6667, 0.1766], ["N", 0.3333, 0.1667, 0.1766], ["N", 0.5, 0.5, 0.1766], ["N", 0.6667, 0.8333, 0.1766], ["N", 0.5, 0.0, 0.1766], ["N", 0.6667, 0.3333, 0.1766], ["N", 0.8333, 0.6667, 0.1766], ["N", 0.8333, 0.1667, 0.1766], ["Ga", 0.0, 0.5, 0.2176], ["Ga", 0.1667, 0.8333, 0.2176], ["Ga", 0.0, 0.0, 0.2176], ["Ga", 0.1667, 0.3333, 0.2176], ["Ga", 0.3333, 0.6667, 0.2176], ["Ga", 0.3333, 0.1667, 0.2176], ["Ga", 0.5, 0.5, 0.2176], ["Ga", 0.6667, 0.8333, 0.2176], ["Ga", 0.5, 0.0, 0.2176], ["Ga", 0.6667, 0.3333, 0.2176], ["Ga", 0.8333, 0.6667, 0.2176], ["Ga", 0.8333, 0.1667, 0.2176], ["N", 0.1667, 0.6667, 0.231], ["N", 0.3333, 1.0, 0.231], ["N", 0.1667, 0.1667, 0.231], ["N", 0.3333, 0.5, 0.231], ["N", 0.5, 0.8333, 0.231], ["N", 0.5, 0.3333, 0.231], ["N", 0.6667, 0.6667, 0.231], ["N", 0.8333, 1.0, 0.231], ["N", 0.6667, 0.1667, 0.231], ["N", 0.8333, 0.5, 0.231], ["N", 0.0, 0.8333, 0.231], ["N", 1.0, 0.3333, 0.231], ["H", 0.3333, 1.0, 0.2523], ["H", 0.1667, 0.1667, 0.2523], ["H", 0.3333, 0.5, 0.2523], ["H", 0.5, 0.8333, 0.2523], ["H", 0.6667, 0.6667, 0.2523], ["H", 0.6667, 0.1667, 0.2523], ["H", 0.8333, 0.5, 0.2523], ["H", 0.0, 0.8333, 0.2523], ["H", 1.0, 0.3333, 0.2523], ["Ga", 0.1866, 0.2631, 0.7], ["O", 0.2549, 0.8497, 0.8639], ["O", 0.1339, 0.1099, 0.8988], ["N", 0.8232, 0.6736, 0.6272], ["N", 0.7029, 0.433, 0.8522], ["Ga", 0.9792, 0.0589, 0.923], ["Ga", 0.0495, 0.7223, 0.6883], ["O", 0.3526, 0.4943, 0.7762], ["N", 0.0379, 0.5689, 0.8544], ["N", 0.491, 0.1637, 0.7436], ["O", 0.4955, 0.0523, 0.6307], ["Al", 0.7484, 0.5994, 0.6967], ["N", 0.3111, 0.2213, 0.7874], ["Al", 0.2816, 0.2936, 0.822], ["O", 0.8831, 0.6747, 0.963], ["O", 0.034, 0.867, 0.6715], ["Al", 0.3429, 0.9878, 0.9482], ["N", 0.0273, 0.1427, 0.6763], ["O", 0.5582, 0.6856, 0.7266], ["Al", 0.8379, 0.0947, 0.8458], ["O", 0.8337, 0.209, 0.9621], ["N", 0.0499, 0.5141, 0.7226], ["N", 0.1007, 0.2592, 0.7393], ["Al", 0.8355, 0.7871, 0.9439], ["Al", 0.6292, 0.0383, 0.7983], ["N", 0.6112, 0.4584, 0.7835], ["Ga", 0.9743, 0.0628, 0.7419], ["O", 0.3122, 0.1601, 0.6296], ["O", 0.4467, 0.5885, 0.9195], ["O", 0.631, 0.1211, 0.9116], ["O", 0.6283, 0.001, 0.7634], ["O", 0.9667, 0.9653, 0.9579], ["Ga", 0.6429, 0.1341, 0.7401], ["Ga", 0.0796, 0.0192, 0.8621], ["O", 0.2915, 0.6314, 0.6246], ["Al", 0.9991, 0.3551, 0.7442], ["Ga", 0.5664, 0.8063, 0.84], ["Al", 0.4839, 0.1277, 0.8967], ["Ga", 0.7987, 0.4958, 0.9379], ["O", 0.2667, 0.63, 0.8183], ["Ga", 0.8742, 0.1776, 0.6908], ["Al", 0.8427, 0.5184, 0.641], ["Al", 0.6287, 0.1875, 0.653], ["O", 0.4896, 0.1208, 0.8597], ["O", 0.4727, 0.2603, 0.9127], ["N", 0.8214, 0.2462, 0.7246], ["O", 0.7127, 0.0907, 0.6656], ["O", 0.1701, 0.665, 0.6725], ["Al", 0.1023, 0.6588, 0.7474], ["Al", 0.0699, 0.7434, 0.8578], ["N", 0.9623, 0.8222, 0.8646], ["Ga", 0.6626, 0.1765, 0.9485], ["O", 0.27, 0.9225, 0.8105], ["Ga", 0.8515, 0.4184, 0.7048], ["Al", 0.1638, 0.6752, 0.9501], ["Al", 0.3174, 0.7897, 0.8001], ["N", 0.875, 0.5661, 0.6778], ["O", 0.7147, 0.3432, 0.6288], ["N", 0.2774, 0.4722, 0.682], ["Al", 0.6244, 0.5368, 0.8432], ["Ga", 0.7547, 0.5287, 0.7589], ["O", 0.7979, 0.8723, 0.6629], ["N", 0.8695, 0.4101, 0.9127], ["O", 0.2221, 0.1174, 0.8359], ["O", 0.039, 0.43, 0.7769], ["Al", 0.6719, 0.6957, 0.6444], ["N", 0.1502, 0.3673, 0.9543], ["Ga", 0.8031, 0.8761, 0.7997], ["Ga", 0.1675, 0.5059, 0.8485], ["O", 0.1953, 0.8409, 0.9628], ["Ga", 0.2694, 0.5328, 0.9339], ["Al", 0.2212, 0.9799, 0.7225], ["Al", 0.196, 0.0287, 0.7985], ["Al", 0.9883, 0.8394, 0.7686], ["Al", 0.3188, 0.7915, 0.893], ["O", 0.4835, 0.4546, 0.9627], ["O", 0.313, 0.6696, 0.9647], ["O", 0.8281, 0.9954, 0.7133], ["Al", 0.6505, 0.2556, 0.841], ["O", 0.1696, 0.3664, 0.8198], ["O", 0.3106, 0.0267, 0.6886], ["N", 0.7101, 0.4618, 0.723], ["N", 0.8477, 0.8847, 0.7609], ["O", 0.1767, 0.3285, 0.6247], ["N", 0.791, 0.227, 0.8565], ["Al", 0.7286, 0.821, 0.7291], ["O", 0.138, 0.7935, 0.7215], ["O", 0.8409, 0.8753, 0.912], ["O", 0.9624, 0.3634, 0.676], ["O", 0.6451, 0.8309, 0.6241], ["N", 0.1706, 0.8411, 0.6277], ["O", 0.3606, 0.9602, 0.9122], ["N", 0.6398, 0.7094, 0.8155], ["Al", 0.1671, 0.6761, 0.6365], ["Al", 0.5751, 0.6048, 0.9416], ["Al", 0.2011, 0.493, 0.7923], ["O", 0.7177, 0.6069, 0.9252], ["O", 0.8366, 0.7692, 0.7103], ["O", 0.4975, 0.5481, 0.6267], ["Al", 0.9413, 0.9418, 0.6898], ["O", 0.006, 0.1401, 0.8564], ["O", 0.346, 0.1427, 0.9621], ["Ga", 0.4524, 0.5372, 0.7036], ["O", 1.0, 0.5428, 0.624], ["Ga", 0.8076, 0.222, 0.8955], ["N", 0.9597, 0.2142, 0.912], ["O", 0.0022, 0.9119, 0.8034], ["Al", 0.1249, 0.5023, 0.689], ["O", 0.246, 0.7122, 0.7688], ["O", 0.5041, 0.017, 0.9635], ["O", 0.9465, 0.6628, 0.7635], ["O", 0.4391, 0.749, 0.8736], ["O", 0.7393, 0.9178, 0.8604], ["O", 0.0195, 0.9993, 0.6227], ["Ga", 0.8651, 0.4552, 0.8704], ["O", 0.6019, 0.1868, 0.8058], ["O", 0.8794, 0.1285, 0.624], ["N", 0.4882, 0.9015, 0.8204], ["Ga", 0.5248, 0.2932, 0.714], ["Ga", 0.2879, 0.3182, 0.7557], ["Al", 0.0488, 0.1626, 0.6387], ["N", 0.2542, 0.4465, 0.876], ["Al", 0.5136, 0.5438, 0.7951], ["O", 0.608, 0.5893, 0.6764], ["Al", 0.7916, 0.8037, 0.8774], ["O", 0.6156, 0.6401, 0.8721], ["O", 0.6728, 0.7631, 0.9611], ["N", 0.3763, 0.3438, 0.7182], ["O", 0.7857, 0.0368, 0.8107], ["N", 0.2081, 0.6499, 0.9155], ["Al", 0.4805, 0.3037, 0.9471], ["Al", 0.9799, 0.349, 0.9405], ["Ga", 0.5023, 0.2575, 0.7787], ["Al", 0.4339, 0.589, 0.8829], ["Ga", 0.3208, 0.4912, 0.6432], ["Al", 0.7515, 0.9817, 0.6448], ["O", 0.0847, 0.0213, 0.7171], ["O", 0.0081, 0.517, 0.9619], ["O", 0.6028, 0.2625, 0.6821], ["O", 0.167, 0.9591, 0.7617], ["Al", 0.9979, 0.8389, 0.6361], ["N", 0.6557, 0.3377, 0.9603], ["Ga", 0.3062, 0.016, 0.6501], ["Al", 0.3845, 0.9694, 0.8398], ["Ga", 0.1169, 0.2687, 0.8862], ["O", 0.4509, 0.4442, 0.8289]]}, "definitions": "The barrier for holes is the channel's valence edge less the insulator's, and that for electrons is the insulator's conduction edge less the channel's. By our own rule, the glass's valence edge passes over one filled level for every 20 anions, which in oxides usually puts it 0.2 to 0.7 eV under the highest, and with nitrogen can put it further. Its conduction edge passes over up to as many empty levels that are spread over fewer than ten atoms.", "run_times": ["r²SCAN and HSE06 on the channel's crystal (4 atoms): 11 s on 16 vCPUs (Intel Xeon).", "melt, quench and vibrations of the glass with PET-MAD, 6 runs (127 atoms): 2,342 to 5,694 s each on 4 vCPUs (AMD EPYC).", "r²SCAN relaxation of the glass in the DFT code, 6 runs (127 atoms): 128 to 380 s each on 16 vCPUs (AMD EPYC, Intel Xeon).", "levels of the glass in the DFT code, once with HSE06 and twice with dielectric-dependent PBE0, 6 runs (127 atoms): 164 to 456 s each on 16 vCPUs (AMD EPYC, Intel Xeon).", "melt and quench of the insulator on the channel with PET-MAD, 10 runs (314 atoms): 1,234 to 1,702 s each on 16 vCPUs (AMD EPYC).", "r²SCAN relaxation of the stack in the DFT code, 10 runs (404 atoms): 405 to 1,304 s each on 16 vCPUs (Intel Xeon)."]}